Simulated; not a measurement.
{"formula": "CaMgSn5", "space_group": "Cmmm", "property": "Bader charges", "method": {"name": "r²SCAN, with Bader's analysis of the density", "program": "our DFT code", "known_error": "In our tests on over 100 crystals, our DFT code's and VASP's mean charges of an element differed by 0.01 e in the median, and by about 0.3 e at most, in perchlorates, where our DFT code's match a calculation with all the electrons."}, "notes": ["Sites are numbered by element in the order of the structure's list, and are given only where an element's atoms differ by 0.05 e or more.", "A Bader charge is not an oxidation state: in a salt it's usually smaller, and in an alloy it also counts how the atoms share the space.", "Our own script averages the atoms' charges, and gives any maximum of the density on a bond between two like atoms of a non-metal or metalloid to those atoms.", "Electrons between the atoms, as in an electride, count as an atom's unless the density has a maximum there.", "The values leave out spin–orbit coupling.", "The remaining notes are on the crystal's structure and ground state.", "r²SCAN puts grey tin, the reference for Sn, about 0.1 eV per atom too far below white tin, the metal (against the real difference in Mehl et al., arXiv:2010.07168). So a metal's formation energy can be about 0.1 eV too high for each Sn atom, as our fit to measured intermetallics also finds, with a wide scatter. That changes its energy above the hull only where elemental Sn is a competing phase."], "values": {"mean_charges_e": {"Ca": 1.33, "Mg": 1.48, "Sn": -0.56}, "charges_of_unlike_sites_e": {"Sn1": -0.45, "Sn2": -0.59}, "mean_basin_volumes_Å3": {"Ca": 15.0, "Mg": 8.8, "Sn": 34.2}}, "structure": {"cell": {"a": 6.31, "b": 9.628, "c": 6.424}, "sites": [["Ca", "2a", 0, 0, 0], ["Mg", "2c", 0.5, 0, 0.5], ["Sn", "2b", 0.5, 0, 0], ["Sn", "8m", 0.25, 0.25, 0.2674]], "relaxed_in": "r²SCAN", "starting_structure": "a calculated one from the Alexandria database"}, "ground_state": {"method": "r²SCAN", "program": "our DFT code", "energy_above_hull_meV_per_atom": 160, "magnetic_order": "none"}, "run_times": {"this_property": ["Our DFT code, r²SCAN single point with Bader charges (7 atoms, 480 k-points): 24 s on 4 vCPUs (Intel Xeon)."]}}